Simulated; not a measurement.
{"formula": "CsCo2ScCl8", "space_group": "C2/m", "property": "altermagnetism and spin splitting", "method": {"name": "r²SCAN+U+rVV10 (U = 2.3 eV on Co)", "program": "dft", "known_error": "Its classing of a given order agreed with a second analysis for all 137 antiferromagnets in our tests, so it is as sure as the calculated order and structure."}, "notes": ["These values belong to the calculated collinear order, which may well not be the real one, and another order would have others.", "The remaining notes are on the crystal's structure and ground state.", "In our tests on five chlorides and bromides, the gap in r²SCAN with a U was up to 1.5 eV too narrow.", "r²SCAN+U+rVV10 can choose the wrong magnetic order, or give one to a crystal that really has none."], "values": {"is_altermagnet": false, "largest_spin_moment_within_a_sphere_μB": 2.57}, "structure": {"cell": {"a": 10.249, "b": 7.008, "c": 9.503, "beta": 101.02}, "sites": [["Cs", "2a", 0, 0, 0], ["Co", "4i", 0.3939, 0, 0.7015], ["Sc", "2c", 0, 0, 0.5], ["Cl", "4i", 0.2394, 0, 0.4914], ["Cl", "4i", 0.3251, 0, 0.9079], ["Cl", "8j", 0.0382, 0.248, 0.6923]], "relaxed_in": "r²SCAN+U+rVV10 (U = 2.3 eV on Co)", "starting_structure": "a calculated one from the Alexandria database"}, "ground_state": {"method": "r²SCAN+U+rVV10", "program": "dft", "energy_above_hull_meV_per_atom": 82, "magnetic_order": "antiferromagnetic"}, "notes_on_the_results": {"notes": ["In the calculated order, spins are opposed in all of the Co–Co pairs at 4.75 Å and in all at 5.60 Å. The real crystal's pattern can be another.", "It isn't an altermagnet, since an inversion takes one spin's atoms to the other's, which makes the two spins' bands the same at every k-point. None of the orders that were searched is one."]}}